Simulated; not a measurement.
{"formula": "YMg14Cu", "space_group": "P-6m2", "property": "Bader charges", "method": {"name": "r²SCAN, with Bader's analysis of the density", "program": "our DFT code", "known_error": "In our tests on over 100 crystals, our DFT code's and VASP's mean charges of an element differed by 0.01 e in the median, and by about 0.3 e at most, in perchlorates, where our DFT code's match a calculation with all the electrons."}, "notes": ["A Bader charge is not an oxidation state: in a salt it's usually smaller, and in an alloy it also counts how the atoms share the space.", "Our own script averages the atoms' charges, and gives any maximum of the density on a bond between two like atoms of a non-metal or metalloid to those atoms.", "Electrons between the atoms, as in an electride, count as an atom's unless the density has a maximum there."], "caution": "Some of these results are doubtful; see the notes after them.", "structure": {"cell": {"a": 6.398, "c": 10.146}, "sites": [["Y", "1a", 0, 0, 0], ["Mg", "2h", "1/3", "2/3", 0.2374], ["Mg", "3j", 0.5072, 0.4928, 0], ["Mg", "3k", 0.4959, 0.5041, 0.5], ["Mg", "6n", 0.838, 0.162, 0.2651], ["Cu", "1b", 0, 0, 0.5]], "relaxed_in": "r²SCAN", "starting_structure": "a calculated one from the Alexandria database"}, "values": {"mean_charges_e": {"Y": null, "Mg": null, "Cu": -2.16}, "mean_basin_volumes_Å3": {"Y": 23.2, "Mg": 18.6, "Cu": 38.0}, "electrons_outside_the_atoms_per_formula_unit": null}, "ground_state": {"method": "r²SCAN", "program": "our DFT code", "energy_above_hull_meV_per_atom": 75, "magnetic_order": "none"}, "notes_on_the_results": {"notes": ["The density has maxima away from the nuclei, whose 3.97 electrons per formula unit belong to no atom.", "Some are so faint that a small change of the density could remove them. Y has +0.79 e with them and about −0.12 without and Mg has +0.38 e with them and about +0.16 without, so these charges are not settled.", "The basins leave out 11% of the cell, where the density is under 0.001 electrons per bohr³ or belongs to no atom.", "The remaining notes are on the crystal's structure and ground state.", "Another structure of this formula, one from the Materials Project in space group Amm2, lies 11 meV per atom below the crystal."]}, "run_times": {"this_property": ["Our DFT code, r²SCAN single point with Bader charges (16 atoms, 847 k-points): 25 s on 16 vCPUs (Intel Xeon)."]}}